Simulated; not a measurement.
{"formula": "La2Au4SnGe3", "space_group": "P-4m2", "property": "band gap", "method": {"name": "HSE06, without phonons or spin–orbit coupling", "program": "dft", "known_error": "In our tests HSE06 closed several narrow gaps, of up to 0.3 eV, and an optical one of 0.75 eV. A zero can also be false where the real crystal has a lower symmetry."}, "structure": {"cell": {"a": 4.463, "c": 10.995}, "sites": [["La", "2g", 0, 0.5, 0.2327], ["Au", "1a", 0, 0, 0], ["Au", "1b", 0.5, 0.5, 0], ["Au", "2g", 0, 0.5, 0.6448], ["Sn", "1c", 0.5, 0.5, 0.5], ["Ge", "1d", 0, 0, 0.5], ["Ge", "2g", 0, 0.5, 0.8719]], "relaxed_in": "r²SCAN", "starting_structure": "a calculated one from the Alexandria database"}, "values": {"band_gap_eV": 0.0, "band_gap_with_spin_orbit_eV": null}, "ground_state": {"method": "r²SCAN", "program": "dft", "energy_above_hull_meV_per_atom": 7, "band_gap_eV": 0.0, "band_gap_with_spin_orbit_eV": 0.0, "magnetic_order": "none"}, "notes_on_the_results": {"notes": ["HSE06 with spin–orbit coupling wasn't run, since so plain a metal would have no gap with it either."]}, "run_times": {"this_property": ["HSE06 single point with band energies (10 atoms, 72 k-points, bands at 7 k-points): 45 s on 16 vCPUs (AMD EPYC)."]}}